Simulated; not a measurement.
{"formula": "Ni12RhGa3", "space_group": "P4/mmm", "property": "relaxed structure and formation energy", "method": {"name": "r²SCAN", "program": "dft", "known_error": "On magnetic metals in our tests, it missed measured formation enthalpies by 0.08 eV per atom and volumes by 2% on average. Its competing phases and elements may have used any of our builds. Put on one zero, their energies agreed within 0.13 meV per atom in nine of ten, but about one magnetic run in fifty ended in another state."}, "notes": ["A learned potential took the relaxation's first steps, and DFT finished it. No distortion of lower symmetry was looked for, except any that an order of spins or orbitals brings, so the crystal may be unstable against one.", "The hull is built from a list of measured and predicted phases of these elements, in the same method. Most of those were relaxed by a learned potential and then loosely by DFT, which in a few left the potential's cell as it was.", "In our tests the cohesive energies of 22 transition metals missed by 0.4 eV per atom on average, and a compound carries its elements' errors in proportion.", "The states at the Fermi level are averaged over about 0.1 eV.", "A label such as Ni1 counts that element's sites, in the structure's order.", "The formation energy is relative to ferromagnetic fcc Ni, fcc Rh and α-Ga.", "Our list of phases has no other structure of this formula, so none was compared.", "The calculation leaves out spin–orbit coupling, which is strong on Rh, and can change or remove the moments, and with them the order and any gap.", "r²SCAN can give a metal moments that are too large, or that the real one lacks, and can choose the wrong order."], "structure": {"cell": {"a": 3.556, "c": 14.164}, "sites": [["Ni", "1a", 0, 0, 0], ["Ni", "1b", 0, 0, 0.5], ["Ni", "2g", 0, 0, 0.2509], ["Ni", "4i", 0, 0.5, 0.1266], ["Ni", "4i", 0, 0.5, 0.3756], ["Rh", "1c", 0.5, 0.5, 0], ["Ga", "1d", 0.5, 0.5, 0.5], ["Ga", "2h", 0.5, 0.5, 0.2528]], "relaxed_in": "r²SCAN", "before_relaxation": {"source": "a calculated one from the Alexandria database", "space_group": "P4/mmm", "cell": {"a": 3.603, "c": 14.259}, "sites": [["Ni", "1a", 0, 0, 0], ["Ni", "1b", 0, 0, 0.5], ["Ni", "2g", 0, 0, 0.2503], ["Ni", "4i", 0, 0.5, 0.1265], ["Ni", "4i", 0, 0.5, 0.3754], ["Rh", "1c", 0.5, 0.5, 0], ["Ga", "1d", 0.5, 0.5, 0.5], ["Ga", "2h", 0.5, 0.5, 0.2532]]}}, "values": {"formation_energy_eV_per_atom": -0.2, "energy_above_hull_meV_per_atom": 32, "cohesive_energy_eV_per_atom": 4.56, "band_gap_eV": 0.0, "states_at_fermi_level_per_eV_per_atom": 0.72, "unenhanced_sommerfeld_coefficient_mJ_per_K2_per_mol_of_atoms": 1.71, "density_g_per_cm3": 9.42, "volume_Å3_per_atom": 11.19, "magnetic_order": "ferromagnetic", "kind_of_order_is_decided_in_this_method": true, "net_moment_μB_per_formula_unit": 6.34, "dimensions_of_bonding": 3, "is_polar": false, "nearest_neighbours_Å": {"Ni–Ga": 2.49, "Ni–Ni": 2.5, "Ni–Rh": 2.51}, "neighbours": {"Ni1": "4 Rh at 2.51 Å and 8 Ni at 2.53 Å [cuboctahedron]", "Ni2, Ni3 and Ni5": "8 Ni at 2.50 to 2.51 Å and 4 Ga at 2.49 to 2.51 Å [cuboctahedron]", "Ni4": "8 Ni (2 at 2.50, 4 at 2.51 and 2 at 2.53 Å), 2 Ga at 2.52 Å and 2 Rh at 2.53 Å [cuboctahedron]", "Rh": "12 Ni (4 at 2.51 and 8 at 2.53 Å) [cuboctahedron]", "Ga1 and Ga2": "12 Ni at 2.49 to 2.52 Å [cuboctahedron]"}, "shortest_distances_of_other_pairs_Å": {"Ga–Ga": 3.5, "Rh–Rh": 3.56, "Rh–Ga": 3.58}, "lowest_mixture_of_other_formulas": [{"formula": "Ni3Ga", "space_group": "Pm-3m", "share_of_atoms": 0.542, "formation_energy_eV_per_atom": -0.278, "structure_is_from": "the Materials Project"}, {"formula": "Ni", "share_of_atoms": 0.333}, {"formula": "NiRh6Ga5", "space_group": "Immm", "share_of_atoms": 0.125, "formation_energy_eV_per_atom": -0.647, "structure_is_from": "Alexandria"}], "energy_above_that_mixture_meV_per_atom": 32}, "notes_on_the_results": {"notes": ["The relaxed crystal is itself among the listed phases, one from Alexandria."]}, "run_times": {"relaxation_and_ground_state": ["The learned potential PET-OMat, first guess at the structure, which DFT may not use (16 atoms): 15 s on 4 vCPUs (Intel Xeon).", "r²SCAN single point, 29 runs (16 atoms): from 12 s (50 k-points, spin-polarised) to 2.1 min (256 k-points, spin-polarised, light settings) on 4 vCPUs, summing to 18 min.", "r²SCAN single point, 22 runs (spin-polarised): from 22 s (32 atoms, 128 k-points, light settings) to 6.4 min (32 atoms, 676 k-points) on 16 vCPUs, summing to 31 min.", "r²SCAN relaxation, 3 runs (spin-polarised, 5 steps): from 38 s (16 atoms, 256 k-points) to 8.5 min (32 atoms, 676 k-points) on 16 vCPUs (Intel Xeon), summing to 10 min.", "r²SCAN single point with band energies (16 atoms, 1,352 k-points, bands at 141 k-points, spin-polarised): 95 s on 16 vCPUs (Intel Xeon).", "Together these used 12 vCPU-hours."]}}